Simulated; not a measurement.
{"formula": "La2NiIr", "space_group": "Amm2", "property": "relaxed structure and formation energy", "method": {"name": "r²SCAN", "program": "our DFT code", "known_error": "On alloys and other crystals with few anions or none in our tests, it missed measured formation enthalpies by 0.05 eV per atom and volumes by 1.5% on average. Its competing phases and elements may have used any of our builds. Put on one zero, their energies agreed within 0.13 meV per atom in nine of ten, but about one magnetic run in fifty ended in another state."}, "notes": ["A learned potential took the relaxation's first steps, and DFT finished it. No distortion of lower symmetry was looked for, except any that an order of spins or orbitals brings, so the crystal may be unstable against one.", "The values with spin–orbit coupling rest on a further run, with no atom moved. All the others leave it out. In our tests on six compounds, our DFT code and VASP differed by 0.01 eV per atom on average in the coupling's effect on the formation energy.", "The hull is built from a list of measured and predicted phases of these elements, in the same method. Most of those were relaxed by a learned potential and then loosely by DFT, which in a few left the potential's cell as it was.", "In our tests the cohesive energies of 22 transition metals missed by 0.4 eV per atom on average, and a compound carries its elements' errors in proportion.", "The states at the Fermi level are averaged over about 0.1 eV.", "A label such as La1 counts that element's sites, in the structure's order.", "The formation energy is relative to double hcp La, ferromagnetic fcc Ni and fcc Ir."], "values": {"formation_energy_eV_per_atom": -0.547, "energy_above_hull_meV_per_atom": 27, "cohesive_energy_eV_per_atom": 5.46, "band_gap_eV": 0.0, "states_at_fermi_level_per_eV_per_atom": 0.59, "unenhanced_sommerfeld_coefficient_mJ_per_K2_per_mol_of_atoms": 1.39, "density_g_per_cm3": 9.38, "volume_Å3_per_atom": 23.4, "magnetic_order": "none", "formation_energy_with_spin_orbit_eV_per_atom": -0.531, "band_gap_with_spin_orbit_eV": 0.0, "states_at_fermi_level_with_spin_orbit_per_eV_per_atom": 0.61, "dimensions_of_bonding": 3, "is_polar": true, "nearest_neighbours_Å": {"Ni–Ir": 2.73, "La–Ir": 2.97, "La–Ni": 2.98}, "neighbours": {"La1": "4 Ir at 2.97 Å, 3 Ni (2 at 3.11 and 1 at 3.18 Å) and 8 La (2 at 3.71, 4 at 3.84 and 2 at 3.99 Å)", "La2": "4 Ni at 2.98 Å, 3 Ir (2 at 3.12 and 1 at 3.16 Å) and 8 La (2 at 3.71, 4 at 3.84 and 2 at 3.99 Å)", "Ni": "2 Ir at 2.73 Å and 7 La (4 at 2.98, 2 at 3.11 and 1 at 3.18 Å)", "Ir": "2 Ni at 2.73 Å and 7 La (4 at 2.97, 2 at 3.12 and 1 at 3.16 Å)"}, "shortest_distances_of_other_pairs_Å": {"Ni–Ni": 3.99, "Ir–Ir": 3.99}, "lowest_mixture_of_other_formulas": [{"formula": "La5Ir3", "space_group": "P4/ncc", "share_of_atoms": 0.667, "formation_energy_eV_per_atom": -0.729, "structure_is_from": "the Materials Project"}, {"formula": "La2Ni7", "space_group": "P6_3/mmc", "share_of_atoms": 0.221, "formation_energy_eV_per_atom": -0.257, "structure_is_from": "the Materials Project"}, {"formula": "La7Ni16", "space_group": "I-42m", "share_of_atoms": 0.113, "formation_energy_eV_per_atom": -0.278, "structure_is_from": "the Materials Project"}], "energy_above_that_mixture_meV_per_atom": 27}, "structure": {"cell": {"a": 4.217, "b": 3.992, "c": 11.119}, "sites": [["La", "2a", 0, 0, 0], ["La", "2b", 0.5, 0, 0.2742], ["Ni", "2a", 0, 0, 0.7141], ["Ir", "2b", 0.5, 0, 0.5583]], "relaxed_in": "r²SCAN", "before_relaxation": {"source": "a calculated one, made by putting other elements into a structure from the Materials Project or the Crystallography Open Database and relaxing it with the learned potential PET-OMat", "space_group": "Amm2", "cell": {"a": 4.3, "b": 4.001, "c": 10.964}, "sites": [["La", "2a", 0, 0, 0], ["La", "2b", 0.5, 0, 0.2749], ["Ni", "2a", 0, 0, 0.7174], ["Ir", "2b", 0.5, 0, 0.5565]]}}, "notes_on_the_results": {"notes": ["Another structure of this formula, one from OQMD in space group P2_1/m, lies 14 meV per atom below the crystal. That structure has a formation energy of −0.561 eV per atom and 23.5 Å³ per atom, and is listed with 8 atoms in its primitive cell. On its own mesh of k-points, that structure's gap is zero in r²SCAN.", "No lower state came from starting with parallel spins."]}, "run_times": {"relaxation_and_ground_state": ["The learned potential PET-OMat, first guess at the structure, which DFT may not use (4 atoms): 10 s on 4 vCPUs (AMD EPYC).", "Our DFT code, r²SCAN single point, 4 runs (4 atoms): from 9 s (420 k-points, light settings) to 17 s (420 k-points, spin-polarised, light settings) on 4 vCPUs (AMD EPYC), summing to 51 s.", "Our DFT code, r²SCAN relaxation (4 atoms, 400 k-points, 5 steps): 25 s on 4 vCPUs (AMD EPYC).", "Our DFT code, r²SCAN relaxation (4 atoms, 2,304 k-points, 6 steps): 27 s on 16 vCPUs (AMD EPYC).", "Our DFT code, r²SCAN single point with band energies (4 atoms, 480 k-points, bands at 358 k-points): 23 s on 4 vCPUs (AMD EPYC).", "Our DFT code, r²SCAN single point with density of states (4 atoms, 1,890 k-points): 10 s on 16 vCPUs (AMD EPYC).", "Our DFT code, r²SCAN+SOC single point with density of states (4 atoms, 1,890 k-points): 32 s on 16 vCPUs (AMD EPYC).", "Together these used 26 vCPU-minutes."]}}